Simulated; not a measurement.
{"formula": "FeNpO4", "space_group": "P2_1/c", "property": "electric field gradients and quadrupole couplings", "method": {"name": "r²SCAN+U (U = 2.5 eV on Fe and 1 eV on Np)", "program": "dft", "known_error": "In our tests on 74 crystals, none a known magnet or with a U, 83 quadrupole couplings lay typically 10% from the measured ones, but small ones can be far off, and in four salts with nearly degenerate d orbitals Fe's Mössbauer splittings were mostly 1.6 to 3 times too large."}, "notes": ["The gradients are for atoms at rest. Vzz is the tensor's principal value of largest size. A coupling is the size of eQVzz/h, for the isotope's tabulated quadrupole moment Q (Stone, IAEA, INDC(NDS)-0833, 2021). A site's number counts its element's sites in the structure's order.", "Spin–orbit coupling is left out, which can move the gradients at and beside Np. In our tests it moved some heavy elements' by next to nothing, and Bi's in Bi₂Se₃ by over half.", "The gradients are those of the magnetic state, whose order, uneven filling of the orbitals or slight distortion can give a site a gradient or an asymmetry that the structure's symmetry forbids. Where it makes a site's atoms differ, the largest is given. An NQR line leaves out the hyperfine field of that order, which would split it.", "The remaining notes are on the crystal's structure and ground state.", "The ground state's moments on neptunium are the spins alone, without the orbital moments that spin–orbit coupling brings. The real moments on neptunium, and their order, may be quite different, or they may vanish.", "In our tests on oxides, the gap in r²SCAN with a U missed measured ones by 0.5 eV on average, and was about as often too wide as too narrow.", "With spin–orbit coupling a gap in r²SCAN+U is usually too narrow, so it needn't be nearer the real one than the gap without.", "r²SCAN+U can choose the wrong magnetic order, or give one to a crystal that really has none."], "caution": "Some of these results are doubtful; see the notes after them.", "values": {"sites": {"Fe": {"Vzz_1e21_V_per_m2": 17.7, "asymmetry": 0.63}, "Np": {"Vzz_1e21_V_per_m2": null}, "O1": {"Vzz_1e21_V_per_m2": -4.15, "asymmetry": 0.85, "Vzz_axis": "at 90° to its shortest bond (to Np)", "isotope": "17O", "quadrupole_coupling_size_MHz": 2.57, "highest_NQR_line_MHz": 0.697}, "O2": {"Vzz_1e21_V_per_m2": -3.34, "asymmetry": 0.67, "Vzz_axis": "at 86° to its shortest bond (to Fe)", "isotope": "17O", "quadrupole_coupling_size_MHz": 2.07, "highest_NQR_line_MHz": 0.577}}}, "structure": {"cell": {"a": 5.692, "b": 4.952, "c": 6.073, "beta": 114.78}, "sites": [["Fe", "2a", 0, 0, 0], ["Np", "2d", 0.5, 0, 0.5], ["O", "4e", 0.173, 0.1954, 0.3709], ["O", "4e", 0.3424, 0.703, 0.6582]], "relaxed_in": "r²SCAN+U (U = 2.5 eV on Fe and 1 eV on Np)", "starting_structure": "a calculated one from the Alexandria database"}, "ground_state": {"method": "r²SCAN+U", "program": "dft", "energy_above_hull_meV_per_atom": 140, "magnetic_order": "antiferromagnetic"}, "notes_on_the_results": {"notes": ["In 10²¹ V/m², Vzz comes out as +35.1 (asymmetry 0.60) at Np. That isn't given as a value, since the f shell may be partly filled, and this calculation can't be relied on for which of its orbitals are filled.", "By Löwdin's projections, O1's p orbital along the axis of Vzz holds 1.66 electrons, and the two across it 1.57 each on average; O2's p orbital along the axis of Vzz holds 1.67 electrons, and the two across it 1.58 each on average. These counts move charge from anions to cations, so they compare only between sites with like neighbours, and to about 0.03 electron. In our tests an imbalance of under 0.2 electron followed the gradient poorly.", "Where the asymmetry is near 1, Vzz's sign and axis say little.", "The remaining notes are on the crystal's structure and ground state.", "The electrons with a U may settle in several states, and this is the lowest that a search found in this cell."]}, "run_times": {"this_property": ["r²SCAN+U single point with electric field gradients (12 atoms, 240 k-points, spin-polarised): 52 s on 16 vCPUs (Intel Xeon).", "r²SCAN+U single point (12 atoms, 240 k-points, spin-polarised): 38 s on 16 vCPUs (Intel Xeon).", "Together these used 24 vCPU-minutes."]}}